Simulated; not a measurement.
{"material": "Hf0.5Zr0.5O2 with Y on 6.25% of the cation sites, Sc on 6.25% of the cation sites and compensating vacancies on 3.12% of the O sites, stress-free", "wanted": "its permittivity, stiffness and piezoelectric constants", "series": ["Hf0.5Zr0.5O2 with 2 X on cation sites, 2 Sc on cation sites and 2 anion vacancies, in a cell of 32 formula units, stress-free: the element X changes", "Hf0.5Zr0.5O2 with 2 Y on cation sites, 2 X on cation sites and 2 anion vacancies, in a cell of 32 formula units, stress-free: the element X changes", "Hf0.5Zr0.5O2 with n Y on cation sites, n Sc on cation sites and n anion vacancies, in a cell of 32 formula units, stress-free: the number n changes", "Fluorite oxides with 2 Y on cation sites, 2 Sc on cation sites and 2 anion vacancies, in a cell of 32 formula units, stress-free: the host changes"], "method": "Plane-wave PAW DFT in our DFT code, at 0 K, in a neutral periodic cell of 32 formula units, Hf14Zr14Y2Sc2O62, with a smooth cutoff centred at 570 eV (510 in HSE06). Structures were searched with the learned potential PET-MAD, and relaxed on the forces of r²SCAN+rVV10. The cations are in one fixed quasi-random arrangement. Vacancies and guest anions are on the lowest sites that a search of each stress-free phase found. The search for the tetragonal phase leans against forms in which Hf and Zr lose their eighth bond, so such a form can lie lower. The cell's edges are relaxed and its angles held, but for the monoclinic one. Values in r²SCAN, PBEsol, LDA and HSE06 are each relaxed again in that functional, on its own lattice. Gaps are between the last filled and the first empty level on four k-points that include Γ, after a search for lower electronic states. Optical permittivities and Born charges are by perturbation theory, on k-points that our DFT code refines. The ions' harmonic response, the stiffness and the Berry phases are by finite differences on the k-point (¼, ¼, ¼), and in HSE06 on those four points.", "definitions": "Permittivities are relative and at fixed strain, stiffnesses are at fixed field, and piezoelectric constants are the proper ones. All are those of one domain, with no part from moving walls, hopping defects or a change of phase. Axes 1, 2 and 3 are x, y and z, which lie along or near each cell's a, b and c. In the polar phase a is the long axis, and c points along the polarisation as counted from the fluorite structure. The tetragonal phase has a cell like the fluorite's, and its fourfold axis is that of its largest shift, which is usually a. d33f is along c, with the plane across it clamped. A mean is a third of the trace. The effective polar frequency is that at which one vibration with all the Born charges' strength would give the ions' part of the permittivity. The shifts are means along axis 3, for a field or a strain along it, and linearity is tested only there. Coordinations are Hoppe's effective ones.", "known_errors": ["Mean errors of r²SCAN+rVV10 against measurements at room temperature, with marks that were set beforehand: monoclinic and polar fluorites' static permittivity, 17% on 4 values (mark 25%); bulk yttria-stabilised zirconia's static permittivity, 21% on 4 values (mark 20%) and 44% on 1 change with doping, which misses; doped tetragonal and cubic films' static permittivity, 41% on 6 values (mark 25%), which misses; yttria-stabilised zirconia's optical permittivity, 9% on 1 value (mark 10%).", "For HfO2 and its alloys alone, the sizes were off by these amounts: static permittivity −31 to +145% (8 values).", "For ZrO2 and its alloys alone, the sizes were off by these amounts: static permittivity −11 to +27% (6 values); optical permittivity +9% (1 value).", "Laboratories differ by up to about half on these permittivities. Stiffnesses, piezoelectric constants, strained films and uncompensated vacancies weren't checked against measurements.", "Against denser k-meshes, in one or two doped cells, the semilocal permittivities, stiffnesses and e33 moved by 0.2% at most, and the shears' e by under 2%, but the one k-point splits tetragonal HfO2's two equal principal values by up to 6%.", "In 16 polar cells VASP, along our DFT code's patterns of shifts, differed on average by 2.9% in the ions' part of ε33, 3.7% in e33 and 0.6% in C33.", "In 3 doped hafnias, the standard deviation between two or three quasi-random arrangements was 0 to 2% in the monoclinic phase's mean static permittivity, 1 to 5% in the polar one's, 18 to 39% in the tetragonal one's and 7 to 43% in e33.", "In 5 doped zirconias, the standard deviation between two or three quasi-random arrangements was 0 to 1% in the monoclinic phase's mean static permittivity, 1 to 10% in the polar one's, 2 to 7% in the tetragonal one's and 3 to 32% in e33."], "doubts": ["Some of these results are doubtful; see the notes after them."], "phases": {"polar orthorhombic (Pca2₁)": {"mean_static_permittivity": {"r²SCAN+rVV10": 36.6, "r²SCAN": 36.6, "PBEsol": 39.4, "HSE06": 33.7}, "static_permittivity_11_22_33": {"r²SCAN+rVV10": [21.2, 31.4, 57.1], "r²SCAN": [21.2, 29.4, 59.1], "PBEsol": [22.6, 34.6, 61.1], "HSE06": [20.1, 26.6, 54.4]}, "mean_optical_permittivity": {"r²SCAN+rVV10": 4.78, "r²SCAN": 4.75, "PBEsol": 5.2, "HSE06": 4.43}, "e33_C_per_m2": {"r²SCAN+rVV10": 0.95, "r²SCAN": 2.11, "PBEsol": 1.09, "HSE06": 1.82}, "e31_C_per_m2": {"r²SCAN+rVV10": 3.48, "r²SCAN": 4.32, "PBEsol": 4.02, "HSE06": 3.33}, "e32_C_per_m2": {"r²SCAN+rVV10": -0.62, "r²SCAN": -0.98, "PBEsol": -0.5, "HSE06": -0.84}, "e15_C_per_m2": {"r²SCAN+rVV10": 0.29, "r²SCAN": 0.27, "PBEsol": 0.31, "HSE06": 0.13}, "e24_C_per_m2": {"r²SCAN+rVV10": 1.34, "r²SCAN": 1.09, "PBEsol": 1.5, "HSE06": 0.83}, "d33_pm_per_V": {"r²SCAN+rVV10": 0.4, "r²SCAN": 9.2, "PBEsol": 0.2, "HSE06": 5.8}, "d31_pm_per_V": {"r²SCAN+rVV10": 16.0, "r²SCAN": 35.8, "PBEsol": 21.2, "HSE06": 18.9}, "d32_pm_per_V": {"r²SCAN+rVV10": -6.3, "r²SCAN": -15.7, "PBEsol": -7.3, "HSE06": -9.3}, "d15_pm_per_V": {"r²SCAN+rVV10": 6.7, "r²SCAN": 14.3, "PBEsol": 8.6, "HSE06": 4.6}, "d24_pm_per_V": {"r²SCAN+rVV10": 24.1, "r²SCAN": 19.3, "PBEsol": 30.8, "HSE06": 12.3}, "d33f_pm_per_V": {"r²SCAN+rVV10": 1.89, "r²SCAN": 6.43, "PBEsol": 2.25, "HSE06": 5.04}, "C11_C22_C33_GPa": {"r²SCAN+rVV10": [286, 422, 420], "r²SCAN": [229, 407, 387], "PBEsol": [259, 403, 398], "HSE06": [257, 408, 394]}, "C23_C13_C12_GPa": {"r²SCAN+rVV10": [139, 95, 127], "r²SCAN": [134, 55, 125], "PBEsol": [133, 87, 120], "HSE06": [132, 64, 121]}, "C44_C55_C66_GPa": {"r²SCAN+rVV10": [62, 46, 81], "r²SCAN": [62, 39, 75], "PBEsol": [55, 41, 75], "HSE06": [69, 44, 79]}, "Hill_bulk_and_shear_moduli_GPa": {"r²SCAN+rVV10": [199, 81], "r²SCAN": [161, 71], "PBEsol": [184, 73], "HSE06": [176, 79]}, "gap_eV": {"r²SCAN+rVV10": 4.31, "r²SCAN": 4.26, "PBEsol": 3.83, "HSE06": 5.4}, "lattice_constants_A": {"r²SCAN+rVV10": [5.204, 5.078, 5.099], "r²SCAN": [5.231, 5.085, 5.112], "PBEsol": [5.195, 5.071, 5.091], "HSE06": [5.229, 5.076, 5.106]}, "no_value": {"LDA": "It relaxed to a structure nearer to the tetragonal phase. It ended 0.20 Å rms from the pure tetragonal phase, with 0 atoms over 0.7 Å from its sites, and 18% of the way to the monoclinic phase."}, "what_explains_them_in_r²SCAN+rVV10": {"volume_per_cation_site_A3": 33.69, "density_g_per_cm3": 7.756, "by_element": {"Y": {"coordination": 7.1, "bond_A": 2.295, "bader_charge_e": 2.26, "mean_born_charge_e": 3.94, "shift_against_O_pm_per_MV_per_cm": 3.21, "shift_against_O_pm_per_percent_of_strain": 0.62}, "Hf": {"coordination": 6.6, "bond_A": 2.127, "bader_charge_e": 2.73, "mean_born_charge_e": 5.19, "shift_against_O_pm_per_MV_per_cm": 2.2, "shift_against_O_pm_per_percent_of_strain": 0.2}, "Zr": {"coordination": 6.5, "bond_A": 2.146, "bader_charge_e": 2.69, "mean_born_charge_e": 5.31, "shift_against_O_pm_per_MV_per_cm": 2.82, "shift_against_O_pm_per_percent_of_strain": 0.55}, "Sc": {"coordination": 6.0, "bond_A": 2.127, "bader_charge_e": 2.11, "mean_born_charge_e": 3.89, "shift_against_O_pm_per_MV_per_cm": 2.09, "shift_against_O_pm_per_percent_of_strain": 0.02}, "O": {"coordination": 3.4, "bond_A": 2.143, "bader_charge_e": -1.36, "mean_born_charge_e": -2.62}}, "largest_shear_stress_that_the_held_shape_leaves_GPa": 1.4, "anions'_mean_polar_shift_A": 0.165, "vacancies'_and_guest_anions'_sites": [{"what": "anion vacancy", "bonded_sites": ["Hf", "Sc", "Zr"], "nearest_dopant_A": 2.0, "nearest_vacancy_A": 5.8}, {"what": "anion vacancy", "bonded_sites": ["Sc", "Zr", "Zr"], "nearest_dopant_A": 2.2, "nearest_vacancy_A": 5.8}], "effective_polar_frequency_per_cm": 227, "ions'_part_of_the_permittivity_33": {"linear": 52.3, "between fields of ±1 MV/cm": 54.3}, "with_the_ions_clamped": {"e33_C_per_m2": 0.41, "C33_GPa": 457}, "ions'_part_of_e33_C_per_m2": {"linear": 0.54, "between strains of ±0.5%": 0.56}}}, "tetragonal (P4₂/nmc)": {"mean_static_permittivity": {"r²SCAN+rVV10": 33.4, "r²SCAN": 35.5, "PBEsol": 35.4, "LDA": 31.9, "HSE06": 33.5}, "static_permittivity's_principal_values": {"r²SCAN+rVV10": [21.3, 36.6, 42.4], "r²SCAN": [21.7, 37.3, 47.5], "PBEsol": [22.9, 38.1, 45.2], "LDA": [22.7, 34.7, 38.4], "HSE06": [21.5, 34.7, 44.3]}, "mean_optical_permittivity": {"r²SCAN+rVV10": 4.83, "r²SCAN": 4.8, "PBEsol": 5.25, "LDA": 5.28, "HSE06": 4.49}, "Hill_bulk_and_shear_moduli_GPa": {"r²SCAN+rVV10": [198, 81]}, "gap_eV": {"r²SCAN+rVV10": 4.52, "r²SCAN": 4.52, "PBEsol": 4.01, "LDA": 3.98, "HSE06": 5.71}, "lattice_constants_A": {"r²SCAN+rVV10": [5.086, 5.144, 5.085], "r²SCAN": [5.098, 5.164, 5.098], "PBEsol": [5.078, 5.131, 5.078], "LDA": [5.036, 5.076, 5.035], "HSE06": [5.089, 5.151, 5.09]}, "share_of_Hf_and_Zr_with_eight_bonds_of_those_that_vacancies_allow": {"r²SCAN+rVV10": 0.76, "r²SCAN": 0.71, "PBEsol": 0.76, "LDA": 0.81, "HSE06": 0.71}, "what_explains_them_in_r²SCAN+rVV10": {"volume_per_cation_site_A3": 33.25, "density_g_per_cm3": 7.858, "by_element": {"Y": {"coordination": 7.8, "bond_A": 2.314, "bader_charge_e": 2.26, "mean_born_charge_e": 3.95, "shift_against_O_pm_per_MV_per_cm": 1.16}, "Hf": {"coordination": 6.7, "bond_A": 2.135, "bader_charge_e": 2.73, "mean_born_charge_e": 5.22, "shift_against_O_pm_per_MV_per_cm": 1.46}, "Zr": {"coordination": 6.8, "bond_A": 2.161, "bader_charge_e": 2.69, "mean_born_charge_e": 5.35, "shift_against_O_pm_per_MV_per_cm": 1.36}, "Sc": {"coordination": 6.5, "bond_A": 2.145, "bader_charge_e": 2.13, "mean_born_charge_e": 3.95, "shift_against_O_pm_per_MV_per_cm": 1.52}, "O": {"coordination": 3.5, "bond_A": 2.156, "bader_charge_e": -1.37, "mean_born_charge_e": -2.64}}, "largest_shear_stress_that_the_held_shape_leaves_GPa": 1.4, "anions'_mean_tetragonal_shift_along_a_b_c_A": [0.04, 0.2, 0.04], "vacancies'_and_guest_anions'_sites": [{"what": "anion vacancy", "bonded_sites": ["Hf", "Hf", "Hf", "Sc"], "nearest_dopant_A": 2.4, "nearest_vacancy_A": 6.3}, {"what": "anion vacancy", "bonded_sites": ["Hf", "Hf", "Hf", "Hf"], "nearest_dopant_A": 4.3, "nearest_vacancy_A": 6.3}], "effective_polar_frequency_per_cm": 241, "ions'_part_of_the_permittivity_33": {"linear": 34.9, "between fields of ±1 MV/cm": 35.0}}}, "monoclinic (P2₁/c)": {"mean_static_permittivity": {"r²SCAN+rVV10": 17.8, "r²SCAN": 18.3, "PBEsol": 18.8, "LDA": 17.7, "HSE06": 17.6}, "static_permittivity's_principal_values": {"r²SCAN+rVV10": [15.2, 18.3, 20.0], "r²SCAN": [15.6, 18.8, 20.4], "PBEsol": [16.0, 19.2, 21.1], "LDA": [15.1, 18.2, 19.9], "HSE06": [15.2, 18.1, 19.7]}, "mean_optical_permittivity": {"r²SCAN+rVV10": 4.58, "r²SCAN": 4.56, "PBEsol": 4.97, "LDA": 4.98, "HSE06": 4.26}, "Hill_bulk_and_shear_moduli_GPa": {"r²SCAN+rVV10": [202, 90]}, "gap_eV": {"r²SCAN+rVV10": 4.06, "r²SCAN": 4.13, "PBEsol": 3.66, "LDA": 3.6, "HSE06": 5.3}, "lattice_constants_A": {"r²SCAN+rVV10": [5.32, 5.163, 5.187], "r²SCAN": [5.337, 5.179, 5.195], "PBEsol": [5.312, 5.158, 5.183], "LDA": [5.264, 5.116, 5.146], "HSE06": [5.332, 5.18, 5.183]}, "what_explains_them_in_r²SCAN+rVV10": {"angles_deg": [90.0, 90.0, 99.5], "volume_per_cation_site_A3": 35.14, "density_g_per_cm3": 7.436, "by_element": {"Y": {"coordination": 6.8, "bond_A": 2.259, "bader_charge_e": 2.24, "mean_born_charge_e": 3.9, "shift_against_O_pm_per_MV_per_cm": 0.47}, "Hf": {"coordination": 6.5, "bond_A": 2.116, "bader_charge_e": 2.71, "mean_born_charge_e": 5.11, "shift_against_O_pm_per_MV_per_cm": 0.54}, "Zr": {"coordination": 6.5, "bond_A": 2.135, "bader_charge_e": 2.67, "mean_born_charge_e": 5.17, "shift_against_O_pm_per_MV_per_cm": 0.53}, "Sc": {"coordination": 6.0, "bond_A": 2.133, "bader_charge_e": 2.12, "mean_born_charge_e": 3.93, "shift_against_O_pm_per_MV_per_cm": 0.65}, "O": {"coordination": 3.4, "bond_A": 2.133, "bader_charge_e": -1.36, "mean_born_charge_e": -2.57}}, "largest_shear_stress_that_the_held_shape_leaves_GPa": 0.7, "vacancies'_and_guest_anions'_sites": [{"what": "anion vacancy", "bonded_sites": ["Hf", "Sc", "Zr"], "nearest_dopant_A": 2.0, "nearest_vacancy_A": 5.6}, {"what": "anion vacancy", "bonded_sites": ["Hf", "Hf", "Zr"], "nearest_dopant_A": 3.6, "nearest_vacancy_A": 5.6}], "effective_polar_frequency_per_cm": 344, "ions'_part_of_the_permittivity_33": {"linear": 13.7, "between fields of ±1 MV/cm": 13.7}}}}, "changes": {"from": "Hf0.5Zr0.5O2, stress-free", "the polar phase's mean static permittivity": {"r²SCAN+rVV10": 13.7, "r²SCAN": 13.0, "PBEsol": 15.2, "HSE06": 11.0, "methods_agree_on_the_sign": "yes"}, "the polar phase's e33, in C/m²": {"r²SCAN+rVV10": 2.47, "r²SCAN": 3.48, "PBEsol": 2.53, "HSE06": 3.17, "methods_agree_on_the_sign": "yes"}, "the polar phase's d33 with its plane clamped, in pm/V": {"r²SCAN+rVV10": 5.77, "r²SCAN": 9.91, "PBEsol": 6.07, "HSE06": 8.36, "methods_agree_on_the_sign": "yes"}, "the tetragonal phase's mean static permittivity": {"r²SCAN+rVV10": -26.8, "r²SCAN": -41.8, "PBEsol": -28.0, "LDA": -14.3, "HSE06": -29.4, "methods_agree_on_the_sign": "yes"}, "the monoclinic phase's mean static permittivity": {"r²SCAN+rVV10": -0.7, "r²SCAN": -0.5, "PBEsol": -0.6, "LDA": -0.8, "HSE06": -0.5, "methods_agree_on_the_sign": "yes"}}, "r²SCAN+rVV10_structure_of_the_polar_phase": {"cell_A": [[10.409, 0.0, 0.0], [0.0, 10.156, 0.0], [0.0, 0.0, 10.198]], "fractional_positions": {"Y": "0.9853 0.0009 0.9965; 0.5011 0.4972 0.5024", "Hf": "0.9872 0.9901 0.5058; 0.0158 0.7587 0.2556; 0.9906 0.4936 0.4981; 0.0135 0.2635 0.7542; 0.7381 0.7542 0.5075; 0.7407 0.2529 0.5004; 0.4854 0.7482 0.7316; 0.5118 0.7565 0.2451; 0.4879 0.4829 0.0104; 0.5133 0.2584 0.7575; 0.2666 0.9968 0.2464; 0.2301 0.7529 0.0013; 0.2375 0.7611 0.4976; 0.2353 0.2580 0.0114", "Zr": "0.0065 0.7499 0.7474; 0.9862 0.4999 0.0012; 0.0167 0.2554 0.2557; 0.7461 0.0003 0.7458; 0.7635 0.9901 0.2582; 0.7479 0.7598 0.0064; 0.7621 0.4855 0.2530; 0.7583 0.2620 0.9859; 0.4804 0.9745 0.9751; 0.4928 0.0008 0.4921; 0.2495 0.0011 0.7419; 0.2697 0.4886 0.7599; 0.2665 0.4918 0.2540; 0.2396 0.2608 0.5041", "Sc": "0.7644 0.4910 0.7295; 0.5097 0.2632 0.2657", "O": "0.8417 0.8828 0.8759; 0.8813 0.8609 0.6301; 0.8671 0.8532 0.3826; 0.8795 0.8518 0.1318; 0.8802 0.6315 0.8494; 0.8417 0.6000 0.5789; 0.9288 0.5911 0.3264; 0.8184 0.5903 0.0864; 0.8720 0.3801 0.8684; 0.8913 0.3582 0.6200; 0.8666 0.3541 0.3743; 0.8945 0.3606 0.1208; 0.8883 0.1340 0.8407; 0.8278 0.0939 0.5857; 0.9275 0.0945 0.3407; 0.8114 0.1108 0.1039; 0.5997 0.8357 0.8709; 0.6292 0.8831 0.6214; 0.6146 0.8770 0.3726; 0.6321 0.9034 0.1171; 0.6136 0.6331 0.6385; 0.6704 0.6385 0.3534; 0.5819 0.6433 0.0863; 0.6189 0.3920 0.8747; 0.6427 0.3686 0.6292; 0.6252 0.3801 0.3746; 0.6359 0.3592 0.1223; 0.6379 0.1213 0.8890; 0.5871 0.1338 0.6138; 0.6643 0.1333 0.3548; 0.3481 0.8573 0.8640; 0.3830 0.8676 0.6112; 0.3625 0.8585 0.3637; 0.3872 0.8475 0.1117; 0.4331 0.5917 0.8442; 0.3412 0.6211 0.6075; 0.4233 0.6021 0.3246; 0.3201 0.5894 0.0765; 0.3679 0.3515 0.8841; 0.3860 0.3553 0.6368; 0.3659 0.3602 0.3816; 0.3855 0.3544 0.1325; 0.4141 0.0902 0.8177; 0.3264 0.0983 0.5731; 0.4281 0.0935 0.3250; 0.3471 0.0968 0.0759; 0.1046 0.8775 0.8658; 0.1330 0.8870 0.6184; 0.1148 0.8941 0.3745; 0.1424 0.8868 0.1267; 0.1590 0.6354 0.8410; 0.0825 0.6508 0.5818; 0.1756 0.6530 0.3349; 0.0675 0.6596 0.0841; 0.1182 0.3845 0.8802; 0.1385 0.3947 0.6286; 0.1168 0.3893 0.3773; 0.1368 0.3966 0.1267; 0.1593 0.1427 0.8501; 0.0795 0.1450 0.5994; 0.1803 0.1522 0.3383; 0.0902 0.1533 0.1007"}}, "notes_on_the_results": {"doubts": ["In every method the polar cell lies 33 to 42% of the way from the pure phase to the tetragonal phase, so its piezoelectric constants can be far from an undistorted one's.", "The methods disagree widely on the polar phase's e33, in C/m²: from 0.95 to 2.11.", "In r²SCAN+rVV10, r²SCAN, PBEsol and HSE06 the tetragonal cell has distorted with the cell's own period, and only 71 to 76% of the Hf and Zr that could have eight bonds keep them. That can halve its permittivity."]}, "run_times": ["one phase's search with PET-MAD, and its r²SCAN+rVV10 relaxations in our DFT code, 6 runs (94 atoms): 929 to 4,305 s each on 8 vCPUs (AMD EPYC, Intel Xeon).", "r²SCAN+rVV10 relaxations and responses to fields and strains, for 3 phases, in our DFT code (94 atoms): 5,038 s on 16 vCPUs (Intel Xeon).", "the phases relaxed again in r²SCAN, in our DFT code, with steps from PET-MAD (94 atoms): 378 s on 8 vCPUs (Intel Xeon).", "r²SCAN relaxations and responses to fields and strains, for 3 phases, in our DFT code (94 atoms): 3,213 s on 16 vCPUs (Intel Xeon 6975P-C).", "the phases relaxed again in PBEsol, in our DFT code, with steps from PET-MAD (94 atoms): 206 s on 8 vCPUs (Intel Xeon).", "PBEsol relaxations and responses to fields and strains, for 3 phases, in our DFT code (94 atoms): 2,590 s on 16 vCPUs (Intel Xeon Platinum 8488C).", "the phases relaxed again in LDA, in our DFT code, with steps from PET-MAD (94 atoms): 210 s on 8 vCPUs (AMD EPYC).", "LDA relaxations and responses to fields and strains, for 2 phases, in our DFT code (94 atoms): 493 s on 16 vCPUs (AMD EPYC).", "HSE06 relaxations and responses to fields and strains, for 3 phases, in our DFT code (94 atoms): 40,944 s on 16 vCPUs (Intel Xeon)."]}